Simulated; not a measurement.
{"material": "amorphous Al₀.₆Y₀.₄O₁.₅ on 4H-SiC", "family": "amorphous insulators on GaN and silicon carbide", "design": {"channel": "4H-SiC", "host": "Al", "guest": "Y", "share": 0.4, "nitrogen": 0}, "what": "one periodic stack of amorphous Al₀.₆Y₀.₄O₁.₅ and 4H-SiC(0001), with two interfaces", "formula": "Al25Y17C120H24O75Si120", "method": "Quenched from the melt with the learned potential PET-MAD, and partly relaxed in r²SCAN with the channel's inner planes held. The barriers use this stack's line-up, HSE06 edges for the channel, and dielectric-dependent PBE0 edges for the vibrating glass. The channel is two mirrored halves, whose backs are capped with hydrogen and face each other across a gap.", "check_against_measurements": {"summary": "Barriers for holes were compared with 18 photoemission values from three groups, mostly of simple oxides on GaN. A change of insulator within one group's values was 0.63 eV off, against 1.03 eV for predicting no change, but among the metal oxides alone it was hardly better than predicting no change. Barriers for electrons failed the same check (1.6 eV off, no better than no change), and oxynitrides, the interface's own dipole and the other properties are unchecked.", "properties": {"barrier for holes": {"bar": "missed, with an error in a change of 0.63 eV, where 0.5 was allowed and predicting no change gives 1.03", "least_change_taken_as_resolved": "0.65 eV"}}, "failed": {"barrier for electrons": "an error in a change of 1.63 eV, against a bar of 0.50 and 1.60 for predicting no change"}}, "known_limit": "Against 12 measured cases on GaN and SiC, ten of this method's conduction edges were within about 0.8 eV, as often high as low. MgO's was about 3 eV too low, and that of an oxide of Al and Ti 1.5 eV too high. So a change in the barrier for electrons between insulators was no better than predicting none.", "caveats": ["By our own rule, a cell is partly crystallised if its cations' strongest Bragg peak is over half a perfect crystal's. Glassy ones have 0.15 to 0.4 of it, and some lie between.", "The hybrid's gaps of these glasses can miss those of real films by about 2 eV either way. Silica's is 9.9 eV against a measured 8.9 (Afanas'ev and Stesmans, 2000), and MgO's barriers on GaN are 2.3 eV for holes and 0.1 for electrons, against a measured 1.2 and 2.8 (Supardan and colleagues, 2019)."], "against_photoemission": "This very pair wasn't compared. In the check's Al₂O₃ on 4H-SiC, the insulator's conduction edge over the channel's valence edge is 0.82 eV below one group's measured value, and the barrier for holes is 0.71 eV above one group's measured value. This design may miss by another amount.", "quench_ps": 13.8, "partly_crystallised": false, "strongest_bragg_peak_of_the_cations": 0.222, "barriers_ev": {"electrons": 0.802, "holes": 2.696}, "r2scan_gap_at_one_k_point_ev": 2.626, "largest_force_left_ev_angstrom": 0.09, "structure_from_learned_potential": {"lattice_angstrom": [[9.228, 5.328, 0.0], [-9.228, 5.328, 0.0], [0.0, 0.0, 44.776]], "sites_fractional": [["Si", 0.9988, 0.5, 0.6108], ["Si", 0.1624, 0.8295, 0.6099], ["Si", 0.0036, 0.0002, 0.6152], ["Si", 0.1664, 0.3361, 0.6129], ["Si", 0.3354, 0.6706, 0.6113], ["Si", 0.3356, 0.1762, 0.6134], ["Si", 0.5004, 0.5061, 0.6114], ["Si", 0.6705, 0.8405, 0.6124], ["Si", 0.5044, 0.0053, 0.613], ["Si", 0.6671, 0.3366, 0.6128], ["Si", 0.831, 0.6675, 0.6119], ["Si", 0.8319, 0.1715, 0.6127], ["C", 0.1668, 0.6661, 0.5972], ["C", 0.3331, 0.0029, 0.6001], ["C", 0.1668, 0.1678, 0.5992], ["C", 0.3335, 0.5023, 0.5977], ["C", 0.5028, 0.8393, 0.5978], ["C", 0.5021, 0.3389, 0.5987], ["C", 0.6674, 0.6713, 0.598], ["C", 0.8384, 0.0055, 0.5999], ["C", 0.6662, 0.1705, 0.5979], ["C", 0.832, 0.501, 0.5978], ["C", 0.9983, 0.8344, 0.5978], ["C", 0.9991, 0.3346, 0.5979], ["Si", 0.1666, 0.6662, 0.5553], ["Si", 0.3334, 0.0008, 0.5565], ["Si", 0.1663, 0.1664, 0.5566], ["Si", 0.3332, 0.5001, 0.5558], ["Si", 0.5008, 0.8347, 0.5559], ["Si", 0.5003, 0.3343, 0.5561], ["Si", 0.6667, 0.6675, 0.5558], ["Si", 0.8347, 0.0011, 0.5567], ["Si", 0.6666, 0.1673, 0.5559], ["Si", 0.8327, 0.4997, 0.5557], ["Si", 0.9993, 0.8339, 0.5558], ["Si", 0.9997, 0.3333, 0.5559], ["C", 0.1667, 0.5, 0.5419], ["C", 0.3333, 0.8333, 0.5419], ["C", 0.1667, 1.0, 0.5419], ["C", 0.3333, 0.3333, 0.5419], ["C", 0.5, 0.6667, 0.5419], ["C", 0.5, 0.1667, 0.5419], ["C", 0.6667, 0.5, 0.5419], ["C", 0.8333, 0.8333, 0.5419], ["C", 0.6667, 1.0, 0.5419], ["C", 0.8333, 0.3333, 0.5419], ["C", 0.0, 0.6667, 0.5419], ["C", 0.0, 0.1667, 0.5419], ["Si", 0.1667, 0.5, 0.4996], ["Si", 0.3333, 0.8333, 0.4996], ["Si", 0.1667, 1.0, 0.4996], ["Si", 0.3333, 0.3333, 0.4996], ["Si", 0.5, 0.6667, 0.4996], ["Si", 0.5, 0.1667, 0.4996], ["Si", 0.6667, 0.5, 0.4996], ["Si", 0.8333, 0.8333, 0.4996], ["Si", 0.6667, 1.0, 0.4996], ["Si", 0.8333, 0.3333, 0.4996], ["Si", 0.0, 0.6667, 0.4996], ["Si", 0.0, 0.1667, 0.4996], ["C", 0.1667, 0.6667, 0.4855], ["C", 0.3333, 0.0, 0.4855], ["C", 0.1667, 0.1667, 0.4855], ["C", 0.3333, 0.5, 0.4855], ["C", 0.5, 0.8333, 0.4855], ["C", 0.5, 0.3333, 0.4855], ["C", 0.6667, 0.6667, 0.4855], ["C", 0.8333, 0.0, 0.4855], ["C", 0.6667, 0.1667, 0.4855], ["C", 0.8333, 0.5, 0.4855], ["C", 0.0, 0.8333, 0.4855], ["C", 0.0, 0.3333, 0.4855], ["Si", 0.1667, 0.6667, 0.4433], ["Si", 0.3333, 0.0, 0.4433], ["Si", 0.1667, 0.1667, 0.4433], ["Si", 0.3333, 0.5, 0.4433], ["Si", 0.5, 0.8333, 0.4433], ["Si", 0.5, 0.3333, 0.4433], ["Si", 0.6667, 0.6667, 0.4433], ["Si", 0.8333, 0.0, 0.4433], ["Si", 0.6667, 0.1667, 0.4433], ["Si", 0.8333, 0.5, 0.4433], ["Si", 0.0, 0.8333, 0.4433], ["Si", 0.0, 0.3333, 0.4433], ["C", 1.0, 0.5, 0.4294], ["C", 0.1667, 0.8333, 0.4294], ["C", 0.0, 0.0, 0.4294], ["C", 0.1667, 0.3333, 0.4294], ["C", 0.3333, 0.6667, 0.4294], ["C", 0.3333, 0.1667, 0.4294], ["C", 0.5, 0.5, 0.4294], ["C", 0.6667, 0.8333, 0.4294], ["C", 0.5, 1.0, 0.4294], ["C", 0.6667, 0.3333, 0.4294], ["C", 0.8333, 0.6667, 0.4294], ["C", 0.8333, 0.1667, 0.4294], ["Si", 1.0, 0.5, 0.3871], ["Si", 0.1667, 0.8333, 0.3871], ["Si", 0.0, 0.0, 0.3871], ["Si", 0.1667, 0.3333, 0.3871], ["Si", 0.3333, 0.6667, 0.3871], ["Si", 0.3333, 0.1667, 0.3871], ["Si", 0.5, 0.5, 0.3871], ["Si", 0.6667, 0.8333, 0.3871], ["Si", 0.5, 1.0, 0.3871], ["Si", 0.6667, 0.3333, 0.3871], ["Si", 0.8333, 0.6667, 0.3871], ["Si", 0.8333, 0.1667, 0.3871], ["C", 0.1667, 0.6667, 0.373], ["C", 0.3333, 0.0, 0.373], ["C", 0.1667, 0.1667, 0.373], ["C", 0.3333, 0.5, 0.373], ["C", 0.5, 0.8333, 0.373], ["C", 0.5, 0.3333, 0.373], ["C", 0.6667, 0.6667, 0.373], ["C", 0.8333, 0.0, 0.373], ["C", 0.6667, 0.1667, 0.373], ["C", 0.8333, 0.5, 0.373], ["C", 0.0, 0.8333, 0.373], ["C", 0.0, 0.3333, 0.373], ["H", 0.1667, 0.6667, 0.3491], ["H", 0.3333, 0.0, 0.3491], ["H", 0.1667, 0.1667, 0.3491], ["H", 0.3333, 0.5, 0.3491], ["H", 0.5, 0.8333, 0.3491], ["H", 0.5, 0.3333, 0.3491], ["H", 0.6667, 0.6667, 0.3491], ["H", 0.8333, 0.0, 0.3491], ["H", 0.6667, 0.1667, 0.3491], ["H", 0.8333, 0.5, 0.3491], ["H", 0.0, 0.8333, 0.3491], ["H", 0.0, 0.3333, 0.3491], ["Si", 0.9985, 0.4994, 0.9982], ["Si", 0.168, 0.8332, 0.0003], ["Si", 0.0018, 0.0025, 0.0011], ["Si", 0.1627, 0.3319, 0.9999], ["Si", 0.3335, 0.6631, 0.9988], ["Si", 0.3365, 0.1684, 0.0019], ["Si", 0.4951, 0.4979, 0.0003], ["Si", 0.6674, 0.8361, 0.9995], ["Si", 0.497, 0.0008, 0.0016], ["Si", 0.6614, 0.3353, 0.9975], ["Si", 0.8344, 0.6688, 0.0012], ["Si", 0.8288, 0.1671, 0.9981], ["C", 0.1662, 0.6653, 0.013], ["C", 0.331, 0.9998, 0.0152], ["C", 0.1675, 0.1677, 0.0138], ["C", 0.33, 0.4973, 0.0144], ["C", 0.4999, 0.8331, 0.0133], ["C", 0.4999, 0.3354, 0.0147], ["C", 0.6645, 0.6671, 0.0131], ["C", 0.8334, 0.0021, 0.0136], ["C", 0.6651, 0.1697, 0.0131], ["C", 0.8316, 0.4996, 0.0127], ["C", 0.0015, 0.8351, 0.0145], ["C", 0.9964, 0.3324, 0.013], ["Si", 0.1665, 0.666, 0.0557], ["Si", 0.3328, 0.9998, 0.0569], ["Si", 0.1668, 0.167, 0.0565], ["Si", 0.3325, 0.4994, 0.0563], ["Si", 0.5001, 0.833, 0.056], ["Si", 0.5004, 0.3338, 0.0565], ["Si", 0.666, 0.6668, 0.0561], ["Si", 0.8331, 0.0006, 0.0561], ["Si", 0.6669, 0.168, 0.0557], ["Si", 0.8329, 0.4994, 0.0556], ["Si", 0.0005, 0.8337, 0.0566], ["Si", 0.9991, 0.3333, 0.0557], ["C", 0.1667, 0.5, 0.0702], ["C", 0.3333, 0.8333, 0.0702], ["C", 0.1667, 1.0, 0.0702], ["C", 0.3333, 0.3333, 0.0702], ["C", 0.5, 0.6667, 0.0702], ["C", 0.5, 0.1667, 0.0702], ["C", 0.6667, 0.5, 0.0702], ["C", 0.8333, 0.8333, 0.0702], ["C", 0.6667, 1.0, 0.0702], ["C", 0.8333, 0.3333, 0.0702], ["C", 0.0, 0.6667, 0.0702], ["C", 0.0, 0.1667, 0.0702], ["Si", 0.1667, 0.5, 0.1125], ["Si", 0.3333, 0.8333, 0.1125], ["Si", 0.1667, 1.0, 0.1125], ["Si", 0.3333, 0.3333, 0.1125], ["Si", 0.5, 0.6667, 0.1125], ["Si", 0.5, 0.1667, 0.1125], ["Si", 0.6667, 0.5, 0.1125], ["Si", 0.8333, 0.8333, 0.1125], ["Si", 0.6667, 1.0, 0.1125], ["Si", 0.8333, 0.3333, 0.1125], ["Si", 0.0, 0.6667, 0.1125], ["Si", 0.0, 0.1667, 0.1125], ["C", 0.1667, 0.6667, 0.1265], ["C", 0.3333, 0.0, 0.1265], ["C", 0.1667, 0.1667, 0.1265], ["C", 0.3333, 0.5, 0.1265], ["C", 0.5, 0.8333, 0.1265], ["C", 0.5, 0.3333, 0.1265], ["C", 0.6667, 0.6667, 0.1265], ["C", 0.8333, 0.0, 0.1265], ["C", 0.6667, 0.1667, 0.1265], ["C", 0.8333, 0.5, 0.1265], ["C", 0.0, 0.8333, 0.1265], ["C", 0.0, 0.3333, 0.1265], ["Si", 0.1667, 0.6667, 0.1687], ["Si", 0.3333, 0.0, 0.1687], ["Si", 0.1667, 0.1667, 0.1687], ["Si", 0.3333, 0.5, 0.1687], ["Si", 0.5, 0.8333, 0.1687], ["Si", 0.5, 0.3333, 0.1687], ["Si", 0.6667, 0.6667, 0.1687], ["Si", 0.8333, 0.0, 0.1687], ["Si", 0.6667, 0.1667, 0.1687], ["Si", 0.8333, 0.5, 0.1687], ["Si", 0.0, 0.8333, 0.1687], ["Si", 0.0, 0.3333, 0.1687], ["C", 1.0, 0.5, 0.1826], ["C", 0.1667, 0.8333, 0.1826], ["C", 0.0, 0.0, 0.1826], ["C", 0.1667, 0.3333, 0.1826], ["C", 0.3333, 0.6667, 0.1826], ["C", 0.3333, 0.1667, 0.1826], ["C", 0.5, 0.5, 0.1826], ["C", 0.6667, 0.8333, 0.1826], ["C", 0.5, 1.0, 0.1826], ["C", 0.6667, 0.3333, 0.1826], ["C", 0.8333, 0.6667, 0.1826], ["C", 0.8333, 0.1667, 0.1826], ["Si", 1.0, 0.5, 0.2249], ["Si", 0.1667, 0.8333, 0.2249], ["Si", 0.0, 0.0, 0.2249], ["Si", 0.1667, 0.3333, 0.2249], ["Si", 0.3333, 0.6667, 0.2249], ["Si", 0.3333, 0.1667, 0.2249], ["Si", 0.5, 0.5, 0.2249], ["Si", 0.6667, 0.8333, 0.2249], ["Si", 0.5, 1.0, 0.2249], ["Si", 0.6667, 0.3333, 0.2249], ["Si", 0.8333, 0.6667, 0.2249], ["Si", 0.8333, 0.1667, 0.2249], ["C", 0.1667, 0.6667, 0.239], ["C", 0.3333, 0.0, 0.239], ["C", 0.1667, 0.1667, 0.239], ["C", 0.3333, 0.5, 0.239], ["C", 0.5, 0.8333, 0.239], ["C", 0.5, 0.3333, 0.239], ["C", 0.6667, 0.6667, 0.239], ["C", 0.8333, 0.0, 0.239], ["C", 0.6667, 0.1667, 0.239], ["C", 0.8333, 0.5, 0.239], ["C", 0.0, 0.8333, 0.239], ["C", 0.0, 0.3333, 0.239], ["H", 0.1667, 0.6667, 0.2629], ["H", 0.3333, 0.0, 0.2629], ["H", 0.1667, 0.1667, 0.2629], ["H", 0.3333, 0.5, 0.2629], ["H", 0.5, 0.8333, 0.2629], ["H", 0.5, 0.3333, 0.2629], ["H", 0.6667, 0.6667, 0.2629], ["H", 0.8333, 0.0, 0.2629], ["H", 0.6667, 0.1667, 0.2629], ["H", 0.8333, 0.5, 0.2629], ["H", 0.0, 0.8333, 0.2629], ["H", 0.0, 0.3333, 0.2629], ["O", 0.8167, 0.1847, 0.649], ["Y", 0.6836, 0.8694, 0.727], ["O", 0.0125, 0.9839, 0.6516], ["O", 0.9933, 0.5075, 0.6479], ["O", 0.3087, 0.3239, 0.9238], ["O", 0.4857, 0.6194, 0.9087], ["O", 0.5081, 0.6844, 0.7009], ["Al", 0.3269, 0.4979, 0.9409], ["O", 0.0717, 0.6213, 0.7527], ["Al", 0.9969, 0.9826, 0.6908], ["O", 0.3201, 0.3805, 0.7129], ["O", 0.849, 0.6945, 0.9646], ["Al", 0.2523, 0.712, 0.8344], ["O", 0.3744, 0.0843, 0.7554], ["O", 0.9937, 0.4983, 0.9615], ["O", 0.6343, 0.4821, 0.727], ["O", 0.0947, 0.773, 0.889], ["Al", 0.3259, 0.9972, 0.9442], ["O", 0.5678, 0.307, 0.7936], ["Y", 0.6279, 0.9967, 0.9294], ["Y", 0.6765, 0.293, 0.8778], ["O", 0.8049, 0.5848, 0.7899], ["O", 0.3489, 0.1921, 0.65], ["Al", 0.8433, 0.844, 0.948], ["O", 0.0072, 0.1436, 0.9121], ["Al", 0.045, 0.4529, 0.7645], ["Y", 0.9656, 0.3267, 0.9254], ["O", 0.0086, 0.1459, 0.7007], ["Y", 0.2765, 0.9854, 0.8784], ["O", 0.0886, 0.5617, 0.8439], ["O", 0.9547, 0.8416, 0.834], ["Al", 0.1376, 0.2523, 0.7277], ["O", 0.7564, 0.9253, 0.8252], ["O", 0.342, 0.6445, 0.9633], ["O", 0.0315, 0.3337, 0.7361], ["O", 0.8175, 0.3771, 0.8314], ["O", 0.2268, 0.0991, 0.8091], ["O", 0.2358, 0.1698, 0.8656], ["O", 0.8332, 0.7808, 0.912], ["O", 0.3492, 0.1685, 0.9645], ["Y", 0.0118, 0.3461, 0.6797], ["Y", 0.8794, 0.6648, 0.7407], ["Al", 0.7555, 0.3995, 0.7952], ["O", 0.6378, 0.3416, 0.9614], ["O", 0.5152, 0.0252, 0.65], ["O", 0.4286, 0.9937, 0.9125], ["Y", 0.5662, 0.9255, 0.8485], ["O", 0.2202, 0.8567, 0.8258], ["Al", 0.7196, 0.9768, 0.7897], ["O", 0.2045, 0.2018, 0.7577], ["O", 0.8169, 0.1635, 0.9615], ["O", 0.6202, 0.0373, 0.7358], ["O", 0.8757, 0.4844, 0.8983], ["O", 0.6629, 0.8338, 0.6489], ["Al", 0.0996, 0.9119, 0.8086], ["Al", 0.3336, 0.5855, 0.8852], ["O", 0.1937, 0.5619, 0.6994], ["O", 0.014, 0.6816, 0.7007], ["Y", 0.7159, 0.699, 0.8158], ["Al", 0.169, 0.6907, 0.7187], ["O", 0.1462, 0.8059, 0.6468], ["Al", 0.9863, 0.6579, 0.6628], ["O", 0.5185, 0.3311, 0.9017], ["Y", 0.2996, 0.9913, 0.6733], ["O", 0.0058, 0.2372, 0.845], ["O", 0.3381, 0.4503, 0.862], ["O", 0.3581, 0.745, 0.8677], ["O", 0.4795, 0.9989, 0.9655], ["Al", 0.485, 0.3357, 0.9423], ["O", 0.6038, 0.0332, 0.8027], ["Y", 0.9342, 0.0351, 0.8694], ["O", 0.1992, 0.4997, 0.9126], ["Y", 0.4331, 0.0831, 0.8052], ["O", 0.5053, 0.5239, 0.6489], ["O", 0.3953, 0.737, 0.8117], ["O", 0.8406, 0.347, 0.7676], ["Y", 0.5175, 0.3769, 0.6831], ["O", 0.759, 0.1759, 0.8994], ["O", 0.8599, 0.8402, 0.7132], ["Al", 0.3566, 0.3252, 0.8859], ["O", 0.477, 0.4806, 0.9633], ["O", 0.8367, 0.6593, 0.6483], ["O", 0.5044, 0.1602, 0.6977], ["O", 0.3526, 0.6796, 0.6473], ["O", 0.1785, 0.8407, 0.9633], ["Al", 0.4614, 0.0347, 0.7281], ["O", 0.1579, 0.3231, 0.963], ["Al", 0.4337, 0.6508, 0.7835], ["Y", 0.9947, 0.6671, 0.9306], ["O", 0.8372, 0.0659, 0.7602], ["O", 0.7919, 0.2523, 0.7022], ["O", 0.6895, 0.8491, 0.9619], ["O", 0.1605, 0.0115, 0.7093], ["O", 0.4517, 0.5019, 0.7961], ["Al", 0.1865, 0.0303, 0.7491], ["O", 0.3264, 0.5948, 0.7525], ["O", 0.1589, 0.3389, 0.6483], ["O", 0.0566, 0.8784, 0.7697], ["O", 0.0999, 0.4108, 0.7983], ["O", 0.6966, 0.6258, 0.8612], ["Al", 0.6641, 0.7112, 0.8924], ["O", 0.2031, 0.032, 0.9213], ["O", 0.4985, 0.0937, 0.8533], ["O", 0.6607, 0.3309, 0.6504], ["O", 0.0019, 0.0025, 0.9633], ["O", 0.6869, 0.8901, 0.8857], ["Al", 0.5058, 0.6859, 0.662], ["Y", 0.9364, 0.6391, 0.8591], ["Al", 0.3384, 0.5558, 0.7155], ["O", 0.6246, 0.7858, 0.7743], ["Al", 0.6657, 0.1835, 0.671], ["O", 0.3216, 0.8669, 0.7141], ["Y", 0.4599, 0.3652, 0.759], ["Al", 0.8123, 0.2035, 0.74], ["Y", 0.2265, 0.2997, 0.8227], ["Al", 0.9907, 0.3827, 0.8304], ["Al", 0.1443, 0.1514, 0.936]]}, "structure_after_r2scan": {"lattice_angstrom": [[9.228, 5.328, 0.0], [-9.228, 5.328, 0.0], [0.0, 0.0, 44.776]], "sites_fractional": [["Si", 0.9991, 0.4979, 0.6108], ["Si", 0.1617, 0.8271, 0.6101], ["Si", 0.0025, 0.9974, 0.6153], ["Si", 0.1664, 0.3341, 0.6128], ["Si", 0.3353, 0.668, 0.6111], ["Si", 0.3353, 0.1745, 0.6133], ["Si", 0.5002, 0.5024, 0.6103], ["Si", 0.6705, 0.8382, 0.6116], ["Si", 0.504, 0.0024, 0.6129], ["Si", 0.6674, 0.334, 0.6125], ["Si", 0.8308, 0.665, 0.6118], ["Si", 0.8319, 0.1689, 0.6124], ["C", 0.1669, 0.6645, 0.5973], ["C", 0.3325, 0.0007, 0.6003], ["C", 0.1663, 0.1659, 0.5993], ["C", 0.3328, 0.4998, 0.5973], ["C", 0.5022, 0.8372, 0.5976], ["C", 0.5022, 0.3358, 0.5983], ["C", 0.6678, 0.669, 0.5975], ["C", 0.8383, 0.0037, 0.5996], ["C", 0.6661, 0.168, 0.5978], ["C", 0.8322, 0.4989, 0.5978], ["C", 0.998, 0.8324, 0.5979], ["C", 0.9992, 0.3327, 0.5979], ["Si", 0.1667, 0.6658, 0.5554], ["Si", 0.3331, 0.0002, 0.5565], ["Si", 0.1661, 0.166, 0.5567], ["Si", 0.3329, 0.4997, 0.5557], ["Si", 0.5006, 0.8344, 0.5558], ["Si", 0.5003, 0.3337, 0.5559], ["Si", 0.6671, 0.6672, 0.5556], ["Si", 0.8349, 0.0009, 0.5566], ["Si", 0.6666, 0.1668, 0.5559], ["Si", 0.8327, 0.4993, 0.5558], ["Si", 0.9992, 0.8335, 0.5559], ["Si", 0.9997, 0.333, 0.5559], ["C", 0.1667, 0.5, 0.5419], ["C", 0.3333, 0.8333, 0.5419], ["C", 0.1667, 1.0, 0.5419], ["C", 0.3333, 0.3333, 0.5419], ["C", 0.5, 0.6667, 0.5419], ["C", 0.5, 0.1667, 0.5419], ["C", 0.6667, 0.5, 0.5419], ["C", 0.8333, 0.8333, 0.5419], ["C", 0.6667, 1.0, 0.5419], ["C", 0.8333, 0.3333, 0.5419], ["C", 0.0, 0.6667, 0.5419], ["C", 0.0, 0.1667, 0.5419], ["Si", 0.1667, 0.5, 0.4996], ["Si", 0.3333, 0.8333, 0.4996], ["Si", 0.1667, 1.0, 0.4996], ["Si", 0.3333, 0.3333, 0.4996], ["Si", 0.5, 0.6667, 0.4996], ["Si", 0.5, 0.1667, 0.4996], ["Si", 0.6667, 0.5, 0.4996], ["Si", 0.8333, 0.8333, 0.4996], ["Si", 0.6667, 1.0, 0.4996], ["Si", 0.8333, 0.3333, 0.4996], ["Si", 0.0, 0.6667, 0.4996], ["Si", 0.0, 0.1667, 0.4996], ["C", 0.1667, 0.6667, 0.4855], ["C", 0.3333, 0.0, 0.4855], ["C", 0.1667, 0.1667, 0.4855], ["C", 0.3333, 0.5, 0.4855], ["C", 0.5, 0.8333, 0.4855], ["C", 0.5, 0.3333, 0.4855], ["C", 0.6667, 0.6667, 0.4855], ["C", 0.8333, 0.0, 0.4855], ["C", 0.6667, 0.1667, 0.4855], ["C", 0.8333, 0.5, 0.4855], ["C", 0.0, 0.8333, 0.4855], ["C", 0.0, 0.3333, 0.4855], ["Si", 0.1667, 0.6667, 0.4433], ["Si", 0.3333, 0.0, 0.4433], ["Si", 0.1667, 0.1667, 0.4433], ["Si", 0.3333, 0.5, 0.4433], ["Si", 0.5, 0.8333, 0.4433], ["Si", 0.5, 0.3333, 0.4433], ["Si", 0.6667, 0.6667, 0.4433], ["Si", 0.8333, 0.0, 0.4433], ["Si", 0.6667, 0.1667, 0.4433], ["Si", 0.8333, 0.5, 0.4433], ["Si", 0.0, 0.8333, 0.4433], ["Si", 0.0, 0.3333, 0.4433], ["C", 1.0, 0.5, 0.4294], ["C", 0.1667, 0.8333, 0.4294], ["C", 0.0, 0.0, 0.4294], ["C", 0.1667, 0.3333, 0.4294], ["C", 0.3333, 0.6667, 0.4294], ["C", 0.3333, 0.1667, 0.4294], ["C", 0.5, 0.5, 0.4294], ["C", 0.6667, 0.8333, 0.4294], ["C", 0.5, 1.0, 0.4294], ["C", 0.6667, 0.3333, 0.4294], ["C", 0.8333, 0.6667, 0.4294], ["C", 0.8333, 0.1667, 0.4294], ["Si", 1.0, 0.5, 0.3871], ["Si", 0.1667, 0.8333, 0.3871], ["Si", 0.0, 0.0, 0.3871], ["Si", 0.1667, 0.3333, 0.3871], ["Si", 0.3333, 0.6667, 0.3871], ["Si", 0.3333, 0.1667, 0.3871], ["Si", 0.5, 0.5, 0.3871], ["Si", 0.6667, 0.8333, 0.3871], ["Si", 0.5, 1.0, 0.3871], ["Si", 0.6667, 0.3333, 0.3871], ["Si", 0.8333, 0.6667, 0.3871], ["Si", 0.8333, 0.1667, 0.3871], ["C", 0.1667, 0.6667, 0.373], ["C", 0.3333, 0.0, 0.373], ["C", 0.1667, 0.1667, 0.373], ["C", 0.3333, 0.5, 0.373], ["C", 0.5, 0.8333, 0.373], ["C", 0.5, 0.3333, 0.373], ["C", 0.6667, 0.6667, 0.373], ["C", 0.8333, 0.0, 0.373], ["C", 0.6667, 0.1667, 0.373], ["C", 0.8333, 0.5, 0.373], ["C", 0.0, 0.8333, 0.373], ["C", 0.0, 0.3333, 0.373], ["H", 0.1667, 0.6667, 0.3491], ["H", 0.3333, 0.0, 0.3491], ["H", 0.1667, 0.1667, 0.3491], ["H", 0.3333, 0.5, 0.3491], ["H", 0.5, 0.8333, 0.3491], ["H", 0.5, 0.3333, 0.3491], ["H", 0.6667, 0.6667, 0.3491], ["H", 0.8333, 0.0, 0.3491], ["H", 0.6667, 0.1667, 0.3491], ["H", 0.8333, 0.5, 0.3491], ["H", 0.0, 0.8333, 0.3491], ["H", 0.0, 0.3333, 0.3491], ["Si", 0.999, 0.4979, 0.9983], ["Si", 0.1685, 0.8316, 0.0005], ["Si", 0.0023, 0.0008, 0.0014], ["Si", 0.1633, 0.3307, 0.0001], ["Si", 0.3342, 0.6616, 0.9987], ["Si", 0.3363, 0.1663, 0.0021], ["Si", 0.4953, 0.496, 0.0005], ["Si", 0.6683, 0.8344, 0.9996], ["Si", 0.4976, 0.9994, 0.0015], ["Si", 0.6614, 0.3336, 0.9977], ["Si", 0.8346, 0.6669, 0.0015], ["Si", 0.8292, 0.1655, 0.9983], ["C", 0.167, 0.6641, 0.013], ["C", 0.3316, 0.9985, 0.0153], ["C", 0.1679, 0.1664, 0.014], ["C", 0.3306, 0.4963, 0.0145], ["C", 0.5006, 0.8319, 0.0132], ["C", 0.4997, 0.3335, 0.0148], ["C", 0.6646, 0.6652, 0.0132], ["C", 0.834, 0.0008, 0.0137], ["C", 0.6654, 0.1682, 0.0132], ["C", 0.8319, 0.498, 0.0128], ["C", 0.0019, 0.8337, 0.0147], ["C", 0.997, 0.3312, 0.0131], ["Si", 0.1667, 0.6657, 0.0556], ["Si", 0.3327, 0.9995, 0.0569], ["Si", 0.1669, 0.1667, 0.0565], ["Si", 0.3325, 0.4992, 0.0563], ["Si", 0.5002, 0.8327, 0.0558], ["Si", 0.5003, 0.3334, 0.0565], ["Si", 0.6658, 0.6663, 0.056], ["Si", 0.8332, 0.0004, 0.056], ["Si", 0.6669, 0.1677, 0.0557], ["Si", 0.8328, 0.4989, 0.0556], ["Si", 0.0007, 0.8334, 0.0566], ["Si", 0.9992, 0.333, 0.0557], ["C", 0.1667, 0.5, 0.0702], ["C", 0.3333, 0.8333, 0.0702], ["C", 0.1667, 1.0, 0.0702], ["C", 0.3333, 0.3333, 0.0702], ["C", 0.5, 0.6667, 0.0702], ["C", 0.5, 0.1667, 0.0702], ["C", 0.6667, 0.5, 0.0702], ["C", 0.8333, 0.8333, 0.0702], ["C", 0.6667, 1.0, 0.0702], ["C", 0.8333, 0.3333, 0.0702], ["C", 0.0, 0.6667, 0.0702], ["C", 0.0, 0.1667, 0.0702], ["Si", 0.1667, 0.5, 0.1125], ["Si", 0.3333, 0.8333, 0.1125], ["Si", 0.1667, 1.0, 0.1125], ["Si", 0.3333, 0.3333, 0.1125], ["Si", 0.5, 0.6667, 0.1125], ["Si", 0.5, 0.1667, 0.1125], ["Si", 0.6667, 0.5, 0.1125], ["Si", 0.8333, 0.8333, 0.1125], ["Si", 0.6667, 1.0, 0.1125], ["Si", 0.8333, 0.3333, 0.1125], ["Si", 0.0, 0.6667, 0.1125], ["Si", 0.0, 0.1667, 0.1125], ["C", 0.1667, 0.6667, 0.1265], ["C", 0.3333, 0.0, 0.1265], ["C", 0.1667, 0.1667, 0.1265], ["C", 0.3333, 0.5, 0.1265], ["C", 0.5, 0.8333, 0.1265], ["C", 0.5, 0.3333, 0.1265], ["C", 0.6667, 0.6667, 0.1265], ["C", 0.8333, 0.0, 0.1265], ["C", 0.6667, 0.1667, 0.1265], ["C", 0.8333, 0.5, 0.1265], ["C", 0.0, 0.8333, 0.1265], ["C", 0.0, 0.3333, 0.1265], ["Si", 0.1667, 0.6667, 0.1687], ["Si", 0.3333, 0.0, 0.1687], ["Si", 0.1667, 0.1667, 0.1687], ["Si", 0.3333, 0.5, 0.1687], ["Si", 0.5, 0.8333, 0.1687], ["Si", 0.5, 0.3333, 0.1687], ["Si", 0.6667, 0.6667, 0.1687], ["Si", 0.8333, 0.0, 0.1687], ["Si", 0.6667, 0.1667, 0.1687], ["Si", 0.8333, 0.5, 0.1687], ["Si", 0.0, 0.8333, 0.1687], ["Si", 0.0, 0.3333, 0.1687], ["C", 1.0, 0.5, 0.1826], ["C", 0.1667, 0.8333, 0.1826], ["C", 0.0, 0.0, 0.1826], ["C", 0.1667, 0.3333, 0.1826], ["C", 0.3333, 0.6667, 0.1826], ["C", 0.3333, 0.1667, 0.1826], ["C", 0.5, 0.5, 0.1826], ["C", 0.6667, 0.8333, 0.1826], ["C", 0.5, 1.0, 0.1826], ["C", 0.6667, 0.3333, 0.1826], ["C", 0.8333, 0.6667, 0.1826], ["C", 0.8333, 0.1667, 0.1826], ["Si", 1.0, 0.5, 0.2249], ["Si", 0.1667, 0.8333, 0.2249], ["Si", 0.0, 0.0, 0.2249], ["Si", 0.1667, 0.3333, 0.2249], ["Si", 0.3333, 0.6667, 0.2249], ["Si", 0.3333, 0.1667, 0.2249], ["Si", 0.5, 0.5, 0.2249], ["Si", 0.6667, 0.8333, 0.2249], ["Si", 0.5, 1.0, 0.2249], ["Si", 0.6667, 0.3333, 0.2249], ["Si", 0.8333, 0.6667, 0.2249], ["Si", 0.8333, 0.1667, 0.2249], ["C", 0.1667, 0.6667, 0.239], ["C", 0.3333, 0.0, 0.239], ["C", 0.1667, 0.1667, 0.239], ["C", 0.3333, 0.5, 0.239], ["C", 0.5, 0.8333, 0.239], ["C", 0.5, 0.3333, 0.239], ["C", 0.6667, 0.6667, 0.239], ["C", 0.8333, 0.0, 0.239], ["C", 0.6667, 0.1667, 0.239], ["C", 0.8333, 0.5, 0.239], ["C", 0.0, 0.8333, 0.239], ["C", 0.0, 0.3333, 0.239], ["H", 0.1667, 0.6667, 0.2629], ["H", 0.3333, 0.0, 0.2629], ["H", 0.1667, 0.1667, 0.2629], ["H", 0.3333, 0.5, 0.2629], ["H", 0.5, 0.8333, 0.2629], ["H", 0.5, 0.3333, 0.2629], ["H", 0.6667, 0.6667, 0.2629], ["H", 0.8333, 0.0, 0.2629], ["H", 0.6667, 0.1667, 0.2629], ["H", 0.8333, 0.5, 0.2629], ["H", 0.0, 0.8333, 0.2629], ["H", 0.0, 0.3333, 0.2629], ["O", 0.8183, 0.1817, 0.6488], ["Y", 0.6587, 0.8385, 0.7305], ["O", 0.0098, 0.9796, 0.6517], ["O", 0.9945, 0.5042, 0.648], ["O", 0.3089, 0.3184, 0.924], ["O", 0.4907, 0.6104, 0.9088], ["O", 0.518, 0.6644, 0.6978], ["Al", 0.3277, 0.4934, 0.9412], ["O", 0.0746, 0.6112, 0.7528], ["Al", 0.9888, 0.9737, 0.6912], ["O", 0.3215, 0.3767, 0.7165], ["O", 0.8496, 0.6916, 0.9651], ["Al", 0.2665, 0.7043, 0.8347], ["O", 0.375, 0.0753, 0.755], ["O", 0.9951, 0.4963, 0.9617], ["O", 0.6381, 0.4762, 0.7273], ["O", 0.1042, 0.7652, 0.8899], ["Al", 0.3269, 0.9933, 0.9442], ["O", 0.5696, 0.3001, 0.7946], ["Y", 0.6302, 0.9928, 0.9301], ["Y", 0.6774, 0.2892, 0.8782], ["O", 0.8117, 0.579, 0.7903], ["O", 0.3505, 0.1915, 0.65], ["Al", 0.8459, 0.8415, 0.9484], ["O", 0.0095, 0.1413, 0.9131], ["Al", 0.0278, 0.4373, 0.7645], ["Y", 0.9679, 0.3237, 0.9258], ["O", 0.0138, 0.1431, 0.7006], ["Y", 0.2814, 0.9789, 0.8782], ["O", 0.1017, 0.5555, 0.8446], ["O", 0.9762, 0.8362, 0.8353], ["Al", 0.1353, 0.2448, 0.7287], ["O", 0.783, 0.9349, 0.8282], ["O", 0.3437, 0.6422, 0.9631], ["O", 0.0268, 0.3233, 0.7366], ["O", 0.8257, 0.3765, 0.8318], ["O", 0.2403, 0.0925, 0.81], ["O", 0.2251, 0.1572, 0.8665], ["O", 0.8414, 0.7769, 0.9128], ["O", 0.3465, 0.164, 0.9645], ["Y", 0.0126, 0.3407, 0.6796], ["Y", 0.8756, 0.6565, 0.7405], ["Al", 0.7565, 0.3939, 0.7958], ["O", 0.6368, 0.3387, 0.9615], ["O", 0.5149, 0.0216, 0.65], ["O", 0.43, 0.9889, 0.9127], ["Y", 0.5798, 0.9256, 0.8507], ["O", 0.2373, 0.8491, 0.8248], ["Al", 0.7375, 0.9731, 0.7923], ["O", 0.1966, 0.1843, 0.7581], ["O", 0.8177, 0.1611, 0.9617], ["O", 0.6157, 0.0223, 0.735], ["O", 0.8804, 0.4786, 0.8991], ["O", 0.6636, 0.8306, 0.6478], ["Al", 0.1162, 0.9051, 0.8087], ["Al", 0.3397, 0.5791, 0.8852], ["O", 0.1995, 0.5534, 0.7019], ["O", 0.0102, 0.6676, 0.7009], ["Y", 0.7509, 0.712, 0.818], ["Al", 0.1689, 0.6833, 0.7187], ["O", 0.1445, 0.8027, 0.6471], ["Al", 0.9857, 0.6534, 0.6628], ["O", 0.5138, 0.3197, 0.9016], ["Y", 0.2984, 0.9907, 0.6727], ["O", 0.0149, 0.2357, 0.8452], ["O", 0.3412, 0.4419, 0.8617], ["O", 0.3688, 0.7424, 0.8686], ["O", 0.4803, 0.9972, 0.9655], ["Al", 0.4836, 0.3312, 0.9423], ["O", 0.6133, 0.0206, 0.8043], ["Y", 0.9561, 0.0379, 0.8698], ["O", 0.2035, 0.4942, 0.9125], ["Y", 0.4443, 0.0742, 0.805], ["O", 0.5055, 0.517, 0.6475], ["O", 0.4101, 0.7217, 0.8136], ["O", 0.8301, 0.333, 0.7672], ["Y", 0.5241, 0.3783, 0.682], ["O", 0.7583, 0.171, 0.8996], ["O", 0.8508, 0.8331, 0.7145], ["Al", 0.3511, 0.3143, 0.886], ["O", 0.4757, 0.4758, 0.9634], ["O", 0.8358, 0.6545, 0.6483], ["O", 0.503, 0.1565, 0.6979], ["O", 0.3534, 0.675, 0.6471], ["O", 0.1794, 0.8386, 0.9636], ["Al", 0.4599, 0.0254, 0.7271], ["O", 0.1601, 0.3218, 0.9632], ["Al", 0.4521, 0.6451, 0.7844], ["Y", 0.9972, 0.6657, 0.9314], ["O", 0.8351, 0.056, 0.7604], ["O", 0.7896, 0.2421, 0.7022], ["O", 0.6919, 0.8466, 0.9621], ["O", 0.1522, 0.9961, 0.7093], ["O", 0.4214, 0.4699, 0.7921], ["Al", 0.1843, 0.0173, 0.7487], ["O", 0.405, 0.6584, 0.7484], ["O", 0.16, 0.3372, 0.6484], ["O", 0.0614, 0.8687, 0.7706], ["O", 0.0954, 0.4026, 0.7971], ["O", 0.7092, 0.6246, 0.8622], ["Al", 0.6714, 0.7065, 0.8934], ["O", 0.2038, 0.0267, 0.921], ["O", 0.5047, 0.0898, 0.8534], ["O", 0.6614, 0.3265, 0.6502], ["O", 0.0043, 0.9997, 0.9636], ["O", 0.6924, 0.8841, 0.8877], ["Al", 0.5087, 0.6799, 0.6601], ["Y", 0.9479, 0.6283, 0.8602], ["Al", 0.3525, 0.5568, 0.7157], ["O", 0.6498, 0.7771, 0.7798], ["Al", 0.6665, 0.1778, 0.6705], ["O", 0.3175, 0.8605, 0.7131], ["Y", 0.4571, 0.343, 0.7578], ["Al", 0.8066, 0.187, 0.7394], ["Y", 0.2301, 0.2928, 0.8208], ["Al", 0.9976, 0.3784, 0.8306], ["Al", 0.1464, 0.1466, 0.9367]]}, "definitions": "The barrier for holes is the channel's valence edge less the insulator's, and that for electrons is the insulator's conduction edge less the channel's. By our own rule, the glass's valence edge passes over one filled level for every 20 anions, which in oxides usually puts it 0.2 to 0.7 eV under the highest, and with nitrogen can put it further. Its conduction edge passes over up to as many empty levels that are spread over fewer than ten atoms.", "run_times": ["r²SCAN and HSE06 on the channel's crystal (8 atoms): 8 s on 16 vCPUs (Intel Xeon).", "melt, quench and vibrations of the glass with PET-MAD, 6 runs (110 atoms): 780 to 2,327 s each on 4 vCPUs (AMD EPYC, Intel Xeon).", "r²SCAN relaxation of the glass in the DFT code, 6 runs (110 atoms): 88 to 298 s each on 16 vCPUs (AMD EPYC, Intel Xeon).", "levels of the glass in the DFT code, once with HSE06 and twice with dielectric-dependent PBE0, 6 runs (110 atoms): 151 to 569 s each on 16 vCPUs (AMD EPYC).", "melt and quench of the insulator on the channel with PET-MAD, 10 runs (285 atoms): 1,357 to 2,063 s each on 16 vCPUs (AMD EPYC, Intel Xeon).", "r²SCAN relaxation of the stack in the DFT code, 10 runs (381 atoms): 159 to 447 s each on 16 vCPUs (AMD EPYC, Intel Xeon)."]}